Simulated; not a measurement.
{"formula": "C11H4O3S2", "space_group": "P2_1", "property": "spin–orbit splittings at the band edges", "method": {"name": "r²SCAN with spin–orbit coupling", "program": "dft", "known_error": "In our tests on 11 semiconductors with no atom heavier than tellurium, r²SCAN's split-off energies were typically 5% under the measured ones (in Carrier and Wei, arXiv:cond-mat/0403409), while its gaps are usually too narrow, and its spin splittings have had only one test against measurement (Sakano et al., arXiv:1205.3005)."}, "notes": ["The bands, and so the gap, were made self-consistent with spin–orbit coupling, with no atom moved.", "Coordinates of k are in the reciprocal axes of the conventional cell."], "caution": "The crystal's structure or ground state is in some doubt; see the notes after the results.", "structure": {"cell": {"a": 3.671, "b": 10.404, "c": 12.287, "beta": 97.96}, "sites": [["C", "2a", 0.0162, 0, 0.1633], ["C", "2a", 0.106, 0.8667, 0.1845], ["C", "2a", 0.1637, 0.653, 0.2681], ["C", "2a", 0.2087, 0.5228, 0.3097], ["C", "2a", 0.2312, 0.778, 0.1138], ["C", "2a", 0.262, 0.6565, 0.1617], ["C", "2a", 0.3037, 0.2983, 0.3651], ["C", "2a", 0.3039, 0.1786, 0.4232], ["C", "2a", 0.3371, 0.4459, 0.2292], ["C", "2a", 0.3826, 0.526, 0.1323], ["C", "2a", 0.3935, 0.3181, 0.2603], ["H", "2a", 0.0977, 0.0386, 0.0868], ["H", "2a", 0.2924, 0.8036, 0.0328], ["H", "2a", 0.4268, 0.0968, 0.3841], ["H", "2a", 0.4964, 0.2422, 0.2125], ["O", "2a", 0.1412, 0.5667, 0.7752], ["O", "2a", 0.1765, 0.1659, 0.5099], ["O", "2a", 0.499, 0.9929, 0.9512], ["S", "2a", 0.0348, 0.7995, 0.3095], ["S", "2a", 0.1542, 0.4379, 0.4237]], "relaxed_in": "r²SCAN+rVV10", "starting_structure": "a measured one from the Crystallography Open Database"}, "values": {"r²SCAN_gap_without_the_coupling_eV": 1.25, "r²SCAN_gap_with_the_coupling_eV": 1.25, "valence_top_at": "zone-boundary point k = (0, 0, 0.5)", "conduction_bottom_at": "zone-boundary point k = (0, 0, 0.5)", "valence_spin_splitting_meV": 0, "valence_spin_splitting_coefficient_α_eV_Å": "under 0.05", "conduction_spin_splitting_meV": 0, "conduction_spin_splitting_coefficient_α_eV_Å": "under 0.05"}, "ground_state": {"method": "r²SCAN+rVV10", "program": "dft", "energy_above_hull_meV_per_atom": 327, "magnetic_order": "none"}, "notes_on_the_results": {"notes": ["Without the coupling, neither edge is a threefold level that lies clear of the other bands, so no split-off energy is given.", "Spins at the valence edge: the band's two branches lie within 1 meV of each other. Near the zone-boundary point k = (0, 0, 0.5) they have no splitting that is linear in k, or one with a coefficient under 0.05 eV Å.", "Spins at the conduction edge: the band's two branches lie within 1 meV of each other. Near the zone-boundary point k = (0, 0, 0.5) they have no splitting that is linear in k, or one with a coefficient under 0.05 eV Å.", "The remaining notes are on the crystal's structure and ground state.", "In our tests on crystals of molecules, so narrow a gap in r²SCAN+rVV10 was typically 25 to 40% narrower than HSE06's, which may itself be too narrow."]}, "run_times": {"this_property": ["r²SCAN single point (40 atoms, 24 k-points): 11 s on 4 vCPUs (AMD EPYC).", "r²SCAN single point (40 atoms, 90 k-points): 21 s on 16 vCPUs (Intel Xeon).", "r²SCAN single point with band energies, 3 runs (40 atoms, 24 k-points): from 10 s (bands at 10 k-points) to 29 s (bands at 81 k-points) on 16 vCPUs (Intel Xeon), summing to 51 s.", "r²SCAN+SOC single point with band energies (40 atoms, 24 k-points, with a search for the band edges over many further k-points): 91 s on 16 vCPUs (AMD EPYC).", "Together these used 44 vCPU-minutes."]}}